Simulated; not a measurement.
{"formula": "MgCu2Ag", "space_group": "Pmmn", "property": "orbital make-up of the electronic states", "method": {"name": "r²SCAN, with Löwdin's projections of the states", "program": "our DFT code", "known_error": "In our tests on 61 crystals, our DFT code and VASP agreed within 0.05 eV on a centre and 1 point on a share nine times in ten, but another choice of orbitals often changes a share by 10 to 60% of itself, and typically moves a centre by 0.1 eV, or by 0.3 for an early metal's d and 0.7 for a metal's p."}, "notes": ["Our DFT code projects the states on free atoms' orbitals, made orthogonal by Löwdin's method, and our own script averages over energy, so counts and shares are approximate.", "A shell's centre is the mean energy of the middle 80% of its filled states, over all its element's atoms, and its marks are the means around their 10% and 90% points. Its count includes its share of the bonds, so a formally empty shell has one too.", "Energies are from the Fermi level, and states are counted down to −12 eV. A shell may have gaps between its marks, so its centre is a mean and needn't be a level. Weight in a distant band can pull a mark far out, and the centre too.", "Densities of states are of both spins, and are converged to about 5%, except beside narrow peaks and in dips. Those at the Fermi level are averaged over about 0.1 eV, so beside a steep edge they take in its tail."], "caution": "Some of these results are doubtful; see the notes after them.", "structure": {"origin_choice": 2, "cell": {"a": 4.442, "b": 5.485, "c": 4.755}, "sites": [["Mg", "2a", 0.25, 0.25, 0.1676], ["Cu", "4e", 0.25, 0.5002, 0.6566], ["Ag", "2b", 0.25, 0.75, 0.1777]], "relaxed_in": "r²SCAN", "starting_structure": "a calculated one from the Open Quantum Materials Database"}, "values": {"filled_shells": {"Cu 3d": {"electrons_per_atom": 9.8, "centre_eV": -2.89, "lower_mark_eV": -4.0, "upper_mark_eV": -2.2}, "Ag 4d": {"electrons_per_atom": 9.9, "centre_eV": -5.53, "lower_mark_eV": -6.1, "upper_mark_eV": -3.7}}, "states_at_the_fermi_level_per_eV_per_atom": 0.27, "mean_states_per_eV_per_atom_in_ranges_from_the_fermi_level": {"−1.5 to 0 eV": 0.31, "−0.3 to 0 eV": 0.28, "0 to 0.3 eV": 0.27, "0 to 1.5 eV": 0.28}, "shares_at_the_fermi_level_percent": {"Cu 3d": 12, "Ag 4d": 3, "the rest": 84}, "states_at_the_fermi_level_per_eV_per_atom_of_its_element": {"Cu 3d": 0.067, "Ag 4d": 0.036}}, "ground_state": {"method": "r²SCAN", "program": "our DFT code", "energy_above_hull_meV_per_atom": 87, "magnetic_order": "none"}, "notes_on_the_results": {"notes": ["Within 1.5 eV of the Fermi level the density of states, per eV and atom and averaged over about 0.1 eV, is highest (0.34) at −0.75 eV. Within 1.5 eV of the Fermi level it is lowest (0.22) at the upper end of that range.", "The rest of the states lies in shells that aren't named, such as most elements' outer s, or in no orbital, as between the atoms. At the Fermi level it is so large that the named shells are a poor description. Most metals' empty p shells aren't projected on, so their neighbours' counts and shares take in part of that weight."]}, "run_times": {"this_property": ["Our DFT code, r²SCAN single point with density of states (8 atoms, 448 k-points, 2,520-point k-mesh for the density of states): 34 s on 16 vCPUs (Intel Xeon)."]}}